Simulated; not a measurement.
{"property": "binding of a point defect to a dislocation", "host": "InP", "host_structure": "zinc-blende", "dislocation": "90° Shockley partial", "burgers_vector": "1/6⟨112⟩, 2.41 Å long", "line": "⟨110⟩", "glide_plane": "{111}", "core": "P core", "form": "glide set, with the double-period reconstruction", "defect": "Te in place of P", "series": ["Substitutes for P, and its vacancy, at the 90° Shockley partial (P core; double period) in InP, by defect", "Te in place of P at the dislocations of InP, by dislocation"], "definition": "The defect's energy in the perfect crystal less that at its best place found at the core, each over the same cell without it, so that a positive value means attraction. The defect is defined by the atoms added and removed, and may take any shape. The main value has the Fermi level at the middle of each method's own gap, and on each side the charge that HSE06 makes stable there, among those found. The cores' own bands keep their filling.", "cell": "A periodic cell of 576 atoms, 16.7 Å long along the line, has two straight dislocations of opposite sign, joined by a ribbon of intrinsic stacking fault. Each lies 20 Å from the nearest other, and the cell was strained to cancel its mean stress, except along the line. The two cores are chemically unlike, and can carry opposite charges, which shifts each one's electrostatic potential. One dislocation takes the defect.", "method": "Plane-wave PAW DFT in our DFT code, at 0 K, with no vibrations or spin–orbit coupling. Every run has a cutoff of 330 eV (the middle of its fade, and below the program's default for many elements) and Gaussian smearing of 0.01 eV. r²SCAN relaxed the structures, at its own lattice. The values in HSE06 and a dielectric-dependent r²SCAN hybrid (10.3% exact exchange, which is 1/ε∞ in r²SCAN) are single points on those. Each supercell's energy follows our DFT code's search for lower electronic states, magnetic ones included. The reference is a perfect supercell of 576 atoms with the same length along the line. Forces are under 0.02 eV/Å, at the k-point (¼, ¼, ¼). Charged cells have Kumagai and Oba's correction, with r²SCAN's static permittivity (a mean of 12.7), and the two cells are aligned by the potential at the atoms farthest from the cores. A charge counts only where our own test finds its carriers bound to the defect, and not spread through the cell or along a core. A carrier that only a hybrid's own relaxation would trap is missed.", "search": "At the core the learned potential PET-MAD made 66 relaxations, from unlike sites and from random leaps. At each charge of the main search another learned potential relaxed 46 starts. DFT relaxed 33 structures: the lowest of those and some sites picked for their strain or bonding, and at other charges its own lowest and some with a bond opened, and some for their likeness to the crystal's best, and some from forms that were found for like defects or in other cells. The perfect crystal was searched likewise, with 3 in DFT.", "known_errors": "This kind of calculation missed its small check against measurements. In Si, r²SCAN binds neutral O 44% and neutral B 90% more strongly than measured, and neutral Au 53% more weakly, though measurements average over sites. A weaker check of sites, mostly against images of nitride alloys, passed with 9 of 10: in eight cases in GaN, AlN and diamond (four from one experiment) r²SCAN puts the solute on the observed side of the core, as its size alone would, and in GaN it picks the dislocation that gathers more Al, but not the one that gathers more Mg. Binding energies in other hosts, and the charge levels, are unchecked. In 15 repeats, a cell with 1.8 times the atoms changed r²SCAN's binding by 0.025 eV (3%) on average, and by up to 0.08 eV (20%) for a charged dopant in GaAs. In 5, a longer line changed it by 0.016 eV (1%) on average. In 29 random cases, two searches from different seeds, one twice as wide and neither with exchanges of atoms, gave main values within 0.05 eV in 25. For a vacancy and an interstitial in SiC they differed by 0.6 and 0.7 eV (19 and 66%). In 6 cases the energy at some charge differed by over 0.1 eV, so the other charges and the levels are less sure. On 67 bindings in 14 semiconductors, r²SCAN in VASP differed by 0.024 eV (2%) on average, and at most by 0.18 eV (43%), for Cu in InP. That leaves out five in which VASP ended in another spin state, and those in which it gave no value. In 58 tests of r²SCAN, PBEsol and RPBE on small cells, these settings gave forces within 0.5% of those at 600 eV with the default cores.", "doubts": ["A charged defect's binding here includes the electrostatic potential of a charged line, which depends on the distance to the other core, and in a real crystal on its screening.", "Some of these results are doubtful; see the notes after them."], "charge": {"at_the_core": 1, "in_the_perfect_crystal": 1}, "binding_energy_eV": {"r²SCAN": -0.01, "HSE06": -0.01, "dielectric-dependent r²SCAN hybrid": -0.01}, "agreement": "At least one is within 0.03 eV of zero, so the sign is unsure. They span 0.00 eV, or 0% of their mean size.", "by_charge": {"+1": {"r²SCAN at the core": "4 In at 2.88–2.96 Å, 0.0 μB", "r²SCAN in the perfect crystal": "4 In at 2.86 Å, 0.0 μB", "binding_eV": {"r²SCAN": -0.01, "HSE06": -0.01}}, "0": {"r²SCAN at the core": "4 In at 2.86–2.94 Å, 1.0 μB", "r²SCAN in the perfect crystal": "leaves electrons in a band"}, "−1": {"r²SCAN at the core": "3 In + 1 P at 2.77–3.17 Å, 0.0 μB", "r²SCAN in the perfect crystal": "leaves electrons in a band"}, "−2": {"r²SCAN at the core": "3 In + 1 P at 2.75–3.18 Å, 1.0 μB, and metastable, as freeing carriers to a band gains 0.16 eV", "r²SCAN in the perfect crystal": "not calculated"}, "−3": {"r²SCAN at the core": "3 In + 2 P at 2.80–3.27 Å, 0.0 μB", "r²SCAN in the perfect crystal": "not calculated"}}, "charge_levels": {"about": "Transitions between the charges that count, in eV above the perfect crystal's valence edge, so with no shallow, hydrogen-like ones. HSE06 has only the charges that r²SCAN makes stable, or nearly so, in or near its gap, at the core or in the crystal. The core's are given only within the window in which the clean core stays neutral, as judged by the clean array's bands and by opening a bond to trap two carriers. Here it's narrowed by a deeper trap, which separate runs found by relaxing a guest's charged form without the guest.", "r²SCAN": {"crystal's_gap": 1.03, "in_the_perfect_crystal": "none found", "window": [0.49, 0.97], "at_the_core": {"+1/−1": 0.53, "−1/−3": 0.87}, "binding_eV_with_the_Fermi_level_at_the_window's_ends": [-0.01, 1.08]}, "HSE06": {"crystal's_gap": 1.36, "in_the_perfect_crystal": "none found", "window": [0.55, 1.23], "at_the_core": {"+1/−1": 0.78, "−1/−3": 1.14}, "binding_eV_with_the_Fermi_level_at_the_window's_ends": [-0.01, 1.07]}}, "by_place": {"about": "r²SCAN's binding at each unlike place that it relaxed, with the charge +1 there and in the perfect crystal. It leaves out 1 where the defect didn't hold that charge or the other dislocation changed, which may be lower.", "columns": ["x from the core's middle (Å)", "y", "the clean site's volume (% over the crystal's)", "nearest atoms", "binding (eV)"], "rows": [[0.2, 3.4, 5.4, "4 In at 2.88–2.96 Å", -0.01], [-3.6, 3.4, 2.6, "4 In at 2.86–2.95 Å", -0.01], [-9.6, 10.3, 0.1, "4 In at 2.86 Å", -0.02, "between the dislocations"], [0.1, 3.4, 4.8, "4 In at 2.84–2.98 Å", -0.03], [3.9, 3.5, 3.2, "4 In at 2.85–2.91 Å", -0.11], [-2.4, -3.6, -5.9, "4 In at 2.78–2.83 Å", -0.44], [0.9, -0.1, -5.8, "1 P + 3 In at 2.53–2.99 Å", -0.56]]}, "structures_in_r²SCAN": {"about": "Of the main states. Atoms are given in Å from the guest, with z along the line, and at the core y normal to {111}. The crystal's nearest neighbours are 2.56 Å apart. A Löwdin charge depends on its basis, and suits only a comparison of the two places.", "clean_core": {"period_ang": 8.35, "in_8.35_ang_of_line": {"rings_of_3_4_5_or_7_atoms": {"5": 4, "7": 8}, "atoms_without_their_four_usual_neighbours": {"P bonded to 3 In and 1 P": 4}}, "shortest_and_longest_bonds_ang": {"In–P": [2.49, 2.71], "P–P": [2.24, 2.24]}, "least_and_greatest_bond_angle_deg": [92, 133]}, "at_the_core": {"ang_from_the_core's_middle": 3.4, "side": "away from the extra half-plane (stretched)", "clean_site's_Voronoi_volume_percent_over_the_crystal's": 5.4, "clean_site's_neighbours": {"In": 4}, "electron's_potential_energy_at_the_clean_site_over_the_far_atoms'_eV": -0.36, "nearest_atoms": "4 In at 2.88–2.96 Å", "ang_off_its_site": 0.05, "host_atoms_that_moved_over_0.3_bonds": 0, "Lowdin_charge_e": 0.04, "moment_added_to_the_cell_muB": 0.0, "charge_correction_eV": 0.05, "atoms": ["Te 0.00 0.00 0.00", "In -1.49 0.95 2.27", "In 0.71 -2.76 0.46", "In 2.72 0.98 -0.14", "In -1.53 0.99 -2.34", "P -0.94 -3.59 -1.29", "P -0.16 -0.04 -4.20", "P 3.74 0.00 1.97", "P -1.32 3.48 2.00", "P -0.16 -0.04 4.23", "P 2.39 3.51 -0.15", "P -3.87 0.05 1.93", "P -1.33 3.51 -2.18", "P 3.71 0.04 -2.30", "P -3.92 0.03 -2.24", "In -0.84 -2.51 -3.76"]}, "in_the_perfect_crystal": {"nearest_atoms": "4 In at 2.86 Å", "ang_off_its_site": 0.0, "host_atoms_that_moved_over_0.3_bonds": 0, "Lowdin_charge_e": 0.07, "moment_added_to_the_cell_muB": 0.0, "charge_correction_eV": 0.06, "atoms": ["Te 0.00 0.00 0.00", "In -1.35 0.96 -2.33", "In -1.35 0.96 2.33", "In 2.69 0.96 0.00", "In 0.00 -2.86 0.00", "P 0.01 -0.01 -4.22", "P 0.01 -0.01 4.23", "P 3.66 -0.01 -2.13", "P 3.66 -0.01 2.13", "P 1.23 -3.45 2.13", "P 1.23 -3.45 -2.13", "P 2.43 3.47 0.00", "P -2.46 -3.45 0.00", "P -1.22 3.47 -2.11", "P -3.68 -0.01 2.11", "P -3.68 -0.01 -2.11", "P -1.22 3.47 2.11"]}}, "notes_on_the_results": {"doubts": ["The defect is hardly bound or is repelled, so the value is only that of the best place tried, 3 Å from the core's middle, and would tend to zero farther out."]}, "run_times": ["r²SCAN relaxation of the host alone in the dipole's cell, with a search for lower electronic states, in our DFT code (576 atoms): 53 s on one H100.", "a search of a defect's sites and shapes, with the learned potential PET-MAD, 2 runs (576 atoms): 162 to 165 s each on 16 vCPUs (AMD EPYC, Intel Xeon).", "r²SCAN relaxation of the defect in the dipole's cell, with a search for lower electronic states, in our DFT code, 33 runs (576 atoms): 53 to 502 s each on one H100.", "relaxations with a learned potential, and not DFT, 8 runs (576 atoms): 2 to 12 s each on one shared H100.", "r²SCAN relaxation of the host after the guest has left, in the dipole's cell, with a search for lower electronic states, in our DFT code, 6 runs (576 atoms): 69 to 497 s each on one H100.", "HSE06 single point of the defect in the dipole's cell, with a search for lower electronic states, in our DFT code, 3 runs (576 atoms): 139 to 150 s each on one H100.", "HSE06 single point of the host alone in the dipole's cell, with a search for lower electronic states, in our DFT code (576 atoms): 114 s on one H100.", "r²SCAN relaxation of carriers that the clean core traps, in the dipole's cell, with a search for lower electronic states, in our DFT code (576 atoms): 789 s on one H100.", "r²SCAN relaxation of carriers that the clean core traps, in the dipole's cell, with a search for lower electronic states, in our DFT code (576 atoms): 63 s on one H200.", "HSE06 single point of carriers that the clean core traps, in the dipole's cell, with a search for lower electronic states, in our DFT code (576 atoms): 121 s on one H100.", "dielectric-dependent r²SCAN hybrid single point of the defect in the dipole's cell, with a search for lower electronic states, in our DFT code (576 atoms): 175 s on one H100.", "dielectric-dependent r²SCAN hybrid single point of the host alone in the dipole's cell, with a search for lower electronic states, in our DFT code (576 atoms): 139 s on one H200.", "r²SCAN relaxation of the host alone in the perfect supercell, with a search for lower electronic states, in our DFT code (576 atoms): 46 s on one H100.", "r²SCAN relaxation of the defect in the perfect supercell, with a search for lower electronic states, in our DFT code, 3 runs (576 atoms): 53 to 68 s each on one H100.", "HSE06 single point of the defect in the perfect supercell, with a search for lower electronic states, in our DFT code (576 atoms): 140 s on one H100.", "HSE06 single point of the host alone in the perfect supercell, with a search for lower electronic states, in our DFT code (576 atoms): 111 s on one H200.", "dielectric-dependent r²SCAN hybrid single point of the defect in the perfect supercell, with a search for lower electronic states, in our DFT code (576 atoms): 183 s on one H100.", "dielectric-dependent r²SCAN hybrid single point of the host alone in the perfect supercell, with a search for lower electronic states, in our DFT code (576 atoms): 148 s on one H200."]}